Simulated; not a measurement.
{"material": "amorphous Ta₆₃Hf₂₇Ba₁₀ oxide", "family": "optical oxide films and glasses", "design": {"base": "Ta", "second": "Hf", "second_percent": 27, "third": "Ba", "third_percent": 10, "fourth": null, "fourth_percent": 0}, "nominal_atomic_percent": {"Ba": 3.11, "Hf": 8.4, "O": 68.9, "Ta": 19.6}, "method": "One cell of this glass, which learned potentials quenched from the melt and DFT then relaxed. One cell's values scatter about the glass's. Springs kept the hot anions from pairing. So fast a quench leaves more disorder than a real glass has, and the composition may really crystallise or unmix. VASP then calculated the cells in r²SCAN+rVV10 at one k-point, without spin. A cell counts as relaxed if no force is over 0.15 eV/Å. A learned potential proposes how the ions follow a strain or a field, and directions in which it slides are pinned. That can leave one cell's modulus a fifth too high. The moduli are Voigt's averages, an upper bound. Neighbours are counted within 1.32 times the cation's usual distance to its three nearest anions, and their means are over the cations. The mean bond length averages each kind of bond's median. The formation energy is from the elements' crystals and molecules, whose runs had their own cutoff and k-meshes, with no correction. The electrons' responses are plain r²SCAN's. The spectrum is of independent electrons on a finer mesh, with the empty bands raised by HSE06's shift. Tauc's line is fitted where α is 30,000 to 200,000 per cm, and no gap is given where it ends well below the cells' lowest transitions. The index is at 633 nm, from ε∞ in a finite field, with that spectrum's dispersion.", "check_against_measurements": {"summary": "Against measurements on dense films and bulk glasses of oxides and oxynitrides, this method's mean error, and its root-mean-square error in a change, were: density 1% low and 5% (45 cases); Young's modulus 18% low and 21% (29 cases); index 1% high and 3% (34 cases); dielectric constant κ 3% low and 37% (76 cases); Tauc gap 13% low and 23% (31 cases, and 1 with no value). Over amorphous materials of all sorts, they were 1% high and 2% for 50 bond lengths, and 1% high and 13% for 53 coordination numbers. No formation energy or thermal conductivity was compared.", "properties": {"density": {"bar": "met", "least_change_taken_as_resolved": "12%"}, "Young's modulus": {"bar": "missed, with an error in a change of 21% (23% among films), against a bar of 11% and 64% for predicting no change", "least_change_taken_as_resolved": "26%"}, "refractive index": {"bar": "missed, with an error in a change of 4.1% among films, against a bar of 3.5% and 19% for predicting no change", "least_change_taken_as_resolved": "7%"}, "dielectric constant κ": {"bar": "missed, with an error in a change of 37% (45% among films), against a bar of 15% and 90% for predicting no change", "least_change_taken_as_resolved": "57%"}, "Tauc gap": {"bar": "missed, with an error in a change of 23%, against a bar of 9% and 39% for predicting no change", "least_change_taken_as_resolved": "26%"}, "mean bond length": {"bar": "missed, with an error in a change of 2.7% among films, against a bar of 2% and 22% for predicting no change", "least_change_taken_as_resolved": "4%"}, "mean coordination number": {"bar": "missed, with an error in a change of 13% (15% among films), against a bar of 10% and 69% for predicting no change", "least_change_taken_as_resolved": "17%"}}}, "atoms_in_the_cell": {"Ba": 3, "Hf": 9, "O": 71, "Ta": 20}, "density_g_per_cm3": 8.202, "youngs_modulus_gpa": 118.559, "mean_coordination": 6.344, "mean_bond_length_angstrom": 2.149, "formation_energy_ev_per_atom": -3.293, "static_dielectric_constant": 19.24, "refractive_index": 2.109, "tauc_gap_ev": 4.846, "bulk_modulus_gpa": 98.844, "shear_modulus_gpa": 45.596, "electronic_dielectric_constant": 4.287, "hse06_gap_between_levels_at_gamma_ev": 4.79, "failures": [], "structure_from_the_learned_potential": {"cubic_cell_side_angstrom": 11.151, "positions_angstrom": {"Ba": [[8.678, 6.506, 2.261], [6.306, 1.954, 1.732], [10.558, 3.018, 7.564]], "Hf": [[3.069, 10.033, 4.529], [4.452, 10.829, 10.161], [3.192, 6.551, 6.395], [3.078, 1.847, 7.367], [3.526, 7.732, 9.662], [6.4, 8.37, 5.892], [9.195, 7.896, 7.325], [9.157, 11.062, 9.926], [11.128, 7.782, 10.34]], "O": [[9.955, 0.555, 6.043], [10.82, 2.529, 2.01], [3.84, 7.878, 0.603], [7.968, 6.81, 5.823], [10.736, 8.222, 5.874], [3.723, 4.959, 10.68], [1.356, 0.802, 0.478], [8.599, 1.408, 3.128], [9.075, 7.615, 9.487], [3.656, 5.87, 4.428], [0.227, 7.151, 3.53], [6.372, 10.265, 7.044], [7.127, 3.742, 7.71], [5.651, 1.227, 9.71], [8.204, 1.118, 8.239], [10.866, 1.085, 9.449], [7.144, 7.972, 7.912], [8.045, 1.491, 10.718], [1.515, 3.708, 0.035], [8.34, 9.297, 5.756], [5.109, 9.701, 4.96], [9.24, 9.903, 8.077], [3.232, 2.971, 5.593], [7.26, 0.928, 5.477], [6.334, 4.942, 5.039], [1.896, 3.67, 3.14], [2.923, 0.845, 9.23], [10.913, 9.816, 10.251], [0.078, 7.845, 8.208], [2.141, 0.845, 3.986], [9.396, 8.869, 3.152], [2.134, 3.369, 8.416], [6.06, 7.458, 3.546], [2.641, 9.666, 10.228], [2.288, 6.278, 2.343], [1.417, 5.556, 5.593], [1.015, 10.138, 5.424], [7.054, 10.19, 2.713], [9.325, 10.817, 0.902], [9.066, 5.697, 7.749], [5.165, 9.142, 9.465], [0.066, 5.052, 9.217], [5.089, 10.535, 0.891], [1.759, 6.804, 10.214], [3.094, 5.808, 8.287], [10.655, 10.916, 3.596], [6.601, 8.078, 0.759], [7.607, 9.767, 10.171], [3.471, 0.015, 6.266], [5.657, 5.565, 1.686], [8.776, 3.691, 9.703], [8.859, 3.874, 5.316], [7.473, 6.007, 10.503], [2.785, 8.218, 7.823], [6.192, 3.618, 10.623], [0.783, 8.326, 0.946], [5.068, 7.043, 6.417], [10.153, 6.216, 0.12], [4.808, 1.068, 4.096], [10.957, 2.609, 4.683], [3.889, 9.044, 2.823], [1.131, 10.405, 8.028], [1.234, 1.456, 6.653], [5.107, 1.749, 7.16], [2.465, 8.248, 5.461], [4.846, 3.715, 3.258], [8.119, 3.996, 2.523], [3.292, 2.046, 1.838], [1.593, 9.324, 3.143], [5.344, 6.761, 9.705], [10.607, 4.831, 3.317]], "Ta": [[8.946, 10.746, 2.636], [1.97, 4.824, 9.583], [1.193, 11.127, 9.886], [0.476, 0.941, 5.035], [7.126, 2.371, 9.335], [9.246, 5.46, 9.733], [5.521, 5.31, 10.993], [3.518, 2.483, 3.824], [8.359, 10.996, 6.672], [7.75, 4.897, 6.335], [9.534, 3.168, 3.336], [6.997, 8.06, 9.811], [5.458, 0.394, 5.911], [11.072, 8.893, 4.081], [5.682, 9.088, 2.008], [5.294, 5.618, 3.652], [2.385, 8.036, 1.797], [1.199, 5.411, 3.766], [1.189, 8.905, 7.034], [1.486, 2.467, 1.374]]}}, "structure_relaxed_by_dft": {"cubic_cell_side_angstrom": 11.11, "positions_angstrom": {"Ba": [[8.544, 6.513, 2.206], [6.283, 1.929, 1.698], [10.51, 3.013, 7.553]], "Hf": [[3.089, 10.028, 4.48], [4.399, 10.784, 10.207], [3.156, 6.532, 6.365], [3.087, 1.842, 7.374], [3.487, 7.713, 9.66], [6.39, 8.313, 5.816], [9.169, 7.861, 7.267], [9.108, 11.035, 9.893], [11.064, 7.752, 10.301]], "O": [[9.939, 0.573, 6.063], [10.793, 2.586, 1.992], [3.678, 7.781, 0.619], [7.953, 6.78, 5.763], [10.712, 8.2, 5.792], [3.678, 4.966, 10.645], [1.339, 0.749, 0.515], [8.603, 1.431, 3.113], [9.029, 7.569, 9.437], [3.56, 5.878, 4.344], [0.645, 7.231, 3.46], [6.343, 10.206, 7.0], [7.083, 3.718, 7.68], [5.605, 1.206, 9.79], [8.135, 1.092, 8.213], [10.81, 1.097, 9.41], [7.111, 7.935, 7.858], [8.006, 1.502, 10.683], [1.52, 3.639, 11.107], [8.314, 9.271, 5.681], [5.14, 9.682, 4.871], [9.187, 9.845, 8.037], [3.298, 2.957, 5.594], [7.238, 0.959, 5.462], [6.261, 4.891, 5.047], [1.889, 3.56, 3.175], [2.907, 0.856, 9.231], [10.845, 9.783, 10.21], [0.058, 7.824, 8.153], [2.129, 0.882, 3.96], [9.489, 8.815, 3.05], [2.121, 3.355, 8.373], [6.109, 7.423, 3.594], [2.613, 9.624, 10.169], [2.287, 5.993, 2.157], [1.425, 5.53, 5.595], [1.037, 10.14, 5.396], [7.059, 10.133, 2.731], [9.306, 10.823, 0.902], [9.021, 5.677, 7.711], [5.146, 9.122, 9.478], [0.028, 5.019, 9.199], [4.975, 10.472, 1.008], [1.706, 6.768, 10.103], [3.098, 5.762, 8.234], [10.614, 10.908, 3.622], [6.481, 8.053, 0.781], [7.6, 9.714, 10.172], [3.474, 0.015, 6.247], [5.636, 5.583, 1.715], [8.679, 3.677, 9.676], [8.803, 3.874, 5.255], [7.42, 6.019, 10.484], [2.759, 8.163, 7.791], [6.126, 3.631, 10.566], [0.782, 8.264, 0.933], [5.054, 6.976, 6.315], [10.085, 6.206, 0.142], [4.778, 1.002, 4.062], [10.901, 2.652, 4.687], [3.865, 8.776, 2.91], [1.125, 10.389, 7.995], [1.251, 1.489, 6.639], [5.128, 1.72, 7.221], [2.482, 8.27, 5.431], [4.848, 3.703, 3.25], [8.075, 4.011, 2.492], [3.336, 2.042, 1.797], [1.627, 9.463, 3.049], [5.303, 6.743, 9.649], [10.581, 4.917, 3.315]], "Ta": [[8.918, 10.714, 2.632], [1.969, 4.814, 9.547], [1.173, 11.089, 9.857], [0.478, 0.981, 5.027], [7.058, 2.365, 9.291], [9.215, 5.435, 9.695], [5.482, 5.321, 10.97], [3.523, 2.461, 3.815], [8.331, 10.951, 6.641], [7.702, 4.881, 6.303], [9.51, 3.204, 3.309], [6.956, 8.023, 9.761], [5.449, 0.397, 5.899], [0.012, 8.931, 4.028], [5.63, 9.031, 2.097], [5.247, 5.596, 3.655], [2.29, 7.864, 1.91], [1.266, 5.344, 3.737], [1.184, 8.888, 6.995], [1.508, 2.433, 1.366]]}}, "run_times": ["melt and quench on the learned potential PET-MAD-S 1.6 (with VASP's single points, to correct its pressure), 6 runs (100 to 103 atoms): 7,347 to 13,250 s each on 4 vCPUs (AMD EPYC).", "r²SCAN+rVV10 relaxation in VASP, 6 runs (100 to 103 atoms): 678 to 1,266 s each on 16 vCPUs (AMD EPYC, Intel Xeon).", "r²SCAN response to a field in VASP, 4 runs (100 to 103 atoms): 1,302 to 4,311 s each on 16 vCPUs (AMD EPYC, Intel Xeon).", "r²SCAN+rVV10 force constants in VASP, 4 runs (100 to 103 atoms): 511 to 1,373 s each on 16 vCPUs (AMD EPYC, Intel Xeon).", "r²SCAN+rVV10 elastic constants in VASP, 5 runs (100 to 103 atoms): 1,520 to 2,696 s each on 16 vCPUs (AMD EPYC, Intel Xeon).", "HSE06 levels in VASP, 4 runs (100 to 103 atoms): 309 to 557 s each on 16 vCPUs (AMD EPYC, Intel Xeon).", "r²SCAN optical spectrum in VASP, 4 runs (100 to 103 atoms): 574 to 1,012 s each on 16 vCPUs (Intel Xeon).", "r²SCAN+rVV10 elastic constants in VASP, with no result: 1,485 s on 16 vCPUs (AMD EPYC)."]}